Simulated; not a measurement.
{"formula": "BaAs2F8", "space_group": "C2/m", "property": "Seebeck coefficient against doping and temperature", "of": {"carriers": "holes"}, "method": {"name": "Boltzmann equation at a constant relaxation time, on HSE06's bands with spin–orbit coupling, as our own script fitted them to its levels and r²SCAN's", "program": "The DFT code and BoltzTraP2 26.3.1", "known_error": "In our only tests with gaps over 1 eV in r²SCAN, on three oxides and TiCoSb, whose gaps reach 2.2 eV, it fell short of all 14 measured coefficients, typically by a third."}, "notes": ["BoltzTraP2 interpolated the bands from 215 k-points that symmetry leaves distinct, and misses further points near the edges by about 1 meV.", "Each mass is that of one parabolic band with as many holes and the same conductivity or Seebeck coefficient.", "The values without an axis are for grains of all orientations side by side. In so low a symmetry the axes are the conductivity's principal ones, which are found anew at each doping and temperature.", "While one sign of carrier conducts, the coefficient depends on how the relaxation time changes with energy, and not on its length. The second set of values has scattering in proportion to the density of states, which in doped crystals missed measurements by more, nearly always falling short, and sometimes had the wrong sign.", "Doping only moves the Fermi level in the static crystal's bands, which is crude at 10²¹ per cm³. Phonon drag and polarons are left out, and whether the crystal can be so doped or so heated isn't calculated.", "The remaining notes are on the crystal's structure and ground state.", "The gap of a halide in r²SCAN+rVV10 is typically 25 to 35% too narrow, by our tests."], "caution": "Some of these results are doubtful; see the notes after them.", "structure": {"cell": {"a": 9.355, "b": 5.044, "c": 6.855, "beta": 97.24}, "sites": [["Ba", "2a", 0, 0, 0], ["As", "4i", 0.3346, 0, 0.3576], ["F", "4i", 0.1374, 0, 0.4109], ["F", "4i", 0.5064, 0, 0.7986], ["F", "8j", 0.2291, 0.2476, 0.8104]], "relaxed_in": "r²SCAN+rVV10", "starting_structure": "a calculated one from the Alexandria database"}, "values": {"net_doping_per_cm3": [1e+18, 1e+19, 1e+20, 1e+21], "seebeck_coefficient_microvolt_per_K": {"300 K": [704, 506, 310, 130], "600 K": [777, 579, 381, 185], "900 K": [812, 614, 415, 218]}, "seebeck_coefficient_with_scattering_by_density_of_states_microvolt_per_K": {"300 K": [640, 442, 247, 76], "600 K": [734, 536, 338, 151], "900 K": [791, 593, 395, 204]}, "seebeck_coefficient_by_axis_microvolt_per_K": {"best conducting": {"300 K": [693, 494, 298, 114], "600 K": [757, 559, 361, 164], "900 K": [790, 591, 393, 210]}, "second": {"300 K": [718, 520, 325, 147], "600 K": [786, 587, 389, 191], "900 K": [808, 610, 411, 196]}, "third": {"300 K": [708, 509, 314, 136], "600 K": [797, 599, 402, 210], "900 K": [848, 649, 451, 255]}}, "conductivity_over_relaxation_time_1e18_per_ohm_m_s": {"300 K": [0.0071, 0.071, 0.69, 5.9], "600 K": [0.0048, 0.048, 0.47, 4.2], "900 K": [0.0036, 0.036, 0.36, 3.3]}, "conductivity_over_relaxation_time_by_axis_1e18_per_ohm_m_s": {"best conducting": {"300 K": [0.0098, 0.098, 0.95, 7.6], "600 K": [0.0058, 0.058, 0.57, 4.9], "900 K": [0.004, 0.04, 0.39, 3.6]}, "second": {"300 K": [0.0068, 0.068, 0.67, 6.1], "600 K": [0.0051, 0.051, 0.5, 4.7], "900 K": [0.0039, 0.039, 0.39, 3.5]}, "third": {"300 K": [0.0047, 0.047, 0.46, 4.0], "600 K": [0.0034, 0.034, 0.34, 3.2], "900 K": [0.003, 0.03, 0.3, 2.8]}}, "fermi_level_below_the_valence_band_top_eV": {"300 K": [-0.15, -0.09, -0.03, 0.05], "600 K": [-0.36, -0.24, -0.12, 0.01], "900 K": [-0.59, -0.42, -0.24, -0.05]}, "conductivity_mass_in_electron_masses": {"300 K": [4.0, 4.0, 4.1, 4.8], "600 K": [5.9, 5.9, 6.0, 6.7], "900 K": [7.8, 7.8, 7.9, 8.5]}, "seebeck_mass_in_electron_masses": {"300 K": [5.1, 5.1, 5.1, 5.0], "600 K": [4.5, 4.5, 4.5, 4.2], "900 K": [3.9, 3.9, 3.9, 3.7]}, "highest_power_factor_over_relaxation_time_1e10_W_per_m_K2_s": {"300 K": 11, "600 K": 15, "900 K": 16}, "doping_at_that_power_factor_per_cm3": {"300 K": 6e+20, "600 K": 1e+21, "900 K": 1e+21}, "seebeck_coefficient_at_that_power_factor_microvolt_per_K": {"300 K": 166, "600 K": 189, "900 K": 218}, "gap_of_these_bands_eV": 6.1}, "ground_state": {"method": "r²SCAN+rVV10", "program": "dft", "energy_above_hull_meV_per_atom": 36, "magnetic_order": "none"}, "notes_on_the_results": {"notes": ["The bands are r²SCAN's, corrected by a fit to HSE06's own levels at 44 k-points. Near the edges the fit misses a point that is left out of it by about 1 meV, on average.", "The bands have a gap of 6.10 eV, against a gap of 5.09 eV in r²SCAN with spin–orbit coupling.", "Within 0.3 eV of their top, the valence bands have maxima at a point near k = (0, 0.45, 0) (2 valleys) and at the zone-boundary point k = (0.5, 0.5, −0.5) (2 valleys, 0.30 eV lower). Here k is in the reciprocal axes of the conventional cell. Valleys with a barrier of under 15 meV between them count as one.", "The highest power factor is sought among the dopings of 10¹⁷ to 10²¹ per cm³ that give the coefficient the carriers' own sign, and leave the Fermi level within 0.5 eV of the gap. At 900 K it is still rising at one of those limits."]}, "run_times": {"this_property": ["r²SCAN single point, 2 runs (11 atoms): 9 s (60 k-points) and 16 s (240 k-points) on 4 vCPUs (AMD EPYC).", "r²SCAN single point with band energies (11 atoms, 60 k-points, bands at 115 k-points): 9 s on 16 vCPUs (AMD EPYC).", "r²SCAN single point with band energies (11 atoms, 60 k-points, bands at 10 k-points): 8 s on 4 vCPUs (AMD EPYC).", "r²SCAN+SOC single point with band energies, 4 runs (11 atoms, 60 k-points): from 13 s (bands at 12 k-points) to 29 s (bands at 72 k-points) on 16 vCPUs (Intel Xeon), summing to 87 s.", "Gaussian-process model of a hybrid's correction to the bands, 3 runs: 1 s each on 4 vCPUs, summing to 3 s.", "HSE06+SOC single point with band energies, 2 runs (11 atoms, 30 k-points, light settings): 85 s (bands at 18 k-points) and 1.8 min (bands at 14 k-points) on 16 vCPUs (Intel Xeon).", "BoltzTraP2, band interpolation and Boltzmann transport (11 atoms, 4 bands, 215 irreducible k-points): 3 s on 4 vCPUs (Intel Xeon).", "BoltzTraP2, band interpolation and search for valleys (11 atoms, 4 bands, 215 irreducible k-points): 2 s on 4 vCPUs (Intel Xeon).", "Together these used 79 vCPU-minutes."]}}